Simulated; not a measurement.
{"formula": "La3PdSn2", "space_group": "Pnma", "property": "magnetic ground state among collinear orders", "method": {"name": "r²SCAN", "program": "dft", "known_error": "On metals with no moment on V to Ni or in an f shell in our tests, it told rightly whether a magnet has a net moment or is an antiferromagnet in 4 of 7, gave moments to 7 of 18 that have no magnetic order, and made weak magnets' moments several times too large. Its competing phases and elements may have used any of our builds. Put on one zero, their energies agreed within 0.13 meV per atom in nine of ten, but about one magnetic run in fifty ended in another state."}, "notes": ["The moments are spins alone, and a site's is that within a sphere whose radius is about 0.4 of its atom's shortest bond.", "A label such as La1 counts that element's sites, in the structure's order.", "The values with spin–orbit coupling rest on a further run, with no atom moved and the spins started along c. All the others leave it out.", "The polarisation is averaged over about 0.1 eV.", "r²SCAN can give a metal moments that are too large, or that the real one lacks, and can choose the wrong order."], "caution": "Some of these results are doubtful; see the notes after them.", "structure": {"cell": {"a": 12.76, "b": 4.677, "c": 12.414}, "sites": [["La", "4c", 0.0559, 0.25, 0.1303], ["La", "4c", 0.2273, 0.25, 0.803], ["La", "4c", 0.3783, 0.25, 0.0538], ["Pd", "4c", 0.1225, 0.25, 0.3723], ["Sn", "4c", 0.3085, 0.25, 0.4988], ["Sn", "4c", 0.4892, 0.25, 0.8103]], "relaxed_in": "r²SCAN", "starting_structure": "a calculated one from the Alexandria database"}, "values": {"magnetic_order": "ferromagnetic", "kind_of_order_is_decided_in_this_method": false, "net_moment_μB_per_formula_unit": 0.95, "magnetisation_T": 0.06, "site_moments_μB": {"La1": 0.08, "La2": 0.12, "La3": 0.09}, "spin_polarisation_at_fermi_level_percent": 64, "with_spin_orbit": {"net_spin_moment_μB_per_formula_unit": 0.93}, "without_it_on_the_same_k_points": {"net_spin_moment_μB_per_formula_unit": 0.94}, "list_of_orders": [{"order": "parallel spins", "energy_meV_per_magnetic_atom": 0}, {"order": "no moments", "energy_meV_per_magnetic_atom": 29}]}, "ground_state": {"method": "r²SCAN", "program": "dft", "energy_above_hull_meV_per_atom": 0}, "notes_on_the_results": {"notes": ["By their coarse meshes of k-points, the list's energies can be several meV off.", "The magnetic order is undecided, since a rougher run with opposed spins, which are slight within the atomic spheres, ended near or below parallel spins and wasn't followed up. The values are for the lowest of the other states.", "No state is clearly lower than this one, of those found from eight collinear starts. The list's distances and energies, per La, are from rougher runs with fewer k-points, on the structure relaxed from parallel spins. With the two compared states relaxed and with the full k-points, the best other state lies 25 meV per La higher. Most of the moment lies outside the spheres of the atoms that count as magnetic, so these energies aren't couplings between those atoms' spins. One rougher run, whose opposed spins are slight within the atomic spheres, ended 2.0 meV per La above parallel spins, and isn't counted among the other states. So parallel spins may lead by less or not at all."]}}